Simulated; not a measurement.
{"formula": "CuNb2Se4S2", "space_group": "C2/m", "property": "electric field gradients and quadrupole couplings", "method": {"name": "r²SCAN+rVV10", "program": "dft", "known_error": "In our tests on 74 crystals, none a known magnet or with a U, 83 quadrupole couplings lay typically 10% from the measured ones, but small ones can be far off, and in four salts with nearly degenerate d orbitals Fe's Mössbauer splittings were mostly 1.6 to 3 times too large."}, "notes": ["The gradients are for atoms at rest. Vzz is the tensor's principal value of largest size. A coupling is the size of eQVzz/h, for the isotope's tabulated quadrupole moment Q (Stone, IAEA, INDC(NDS)-0833, 2021). A site's number counts its element's sites in the structure's order.", "The gradients are those of the magnetic state, whose order, uneven filling of the orbitals or slight distortion can give a site a gradient or an asymmetry that the structure's symmetry forbids. Where it makes a site's atoms differ, the largest is given. An NQR line leaves out the hyperfine field of that order, which would split it."], "caution": "Some of these results are doubtful; see the notes after them.", "structure": {"cell": {"a": 12.42, "b": 3.336, "c": 10.141, "beta": 115.89}, "sites": [["Cu", "2a", 0, 0, 0], ["Nb", "4i", 0.3248, 0, 0.7181], ["Se", "4i", 0.0006, 0, 0.2384], ["Se", "4i", 0.341, 0, 0.4561], ["S", "4i", 0.2023, 0, 0.1195]], "relaxed_in": "r²SCAN+rVV10", "starting_structure": "a calculated one from the Open Quantum Materials Database"}, "values": {"sites": {"Cu": {"Vzz_1e21_V_per_m2": -0.6, "asymmetry": 0.19, "Vzz_axis": "towards a neighbouring S", "isotope": "63Cu", "quadrupole_coupling_size_MHz": 3.19, "highest_NQR_line_MHz": 1.61}, "Nb": {"Vzz_1e21_V_per_m2": 5.31, "asymmetry": 0.54, "isotope": "93Nb", "quadrupole_coupling_size_MHz": 41.1, "highest_NQR_line_MHz": 6.69}, "Se1": {"Vzz_1e21_V_per_m2": -11.8, "asymmetry": 0.7}, "Se2": {"Vzz_1e21_V_per_m2": -4.66, "asymmetry": 0.31}, "S": {"Vzz_1e21_V_per_m2": 5.76, "asymmetry": 0.18, "isotope": "33S", "quadrupole_coupling_size_MHz": 9.66, "highest_NQR_line_MHz": 4.86}}}, "ground_state": {"method": "r²SCAN+rVV10", "program": "dft", "energy_above_hull_meV_per_atom": 71, "magnetic_order": "antiferromagnetic"}, "notes_on_the_results": {"notes": ["At Cu, a coarser mesh of k-points changes the gradient by 19%.", "By Löwdin's projections, Cu's d orbitals hold 9.59 electrons, and dxy + dx²−y² − (dxz + dyz)/2 − dz² is +0.15, with z along the axis of Vzz. These counts move charge from anions to cations, so they compare only between sites with like neighbours, and to about 0.03 electron. A positive imbalance makes Vzz more positive, but uneven p orbitals, which aren't counted, often outweigh it.", "At Nb, Se1, Se2 and S, a coarser mesh of k-points may change the gradient by up to a quarter, or by 0.04 × 10²¹ V/m² where it is small.", "The remaining notes are on the crystal's structure and ground state.", "Each spin is spread over several atoms or lies between them. The spin density's absolute value adds up to 0.62 μB per formula unit, and the moments within atomic spheres, without their signs, to 0.39. The state that counts as parallel spins has a net moment of 0.37 μB per formula unit. DFT often gives a metal weak moments that the real one lacks, so this one's may not be real."]}, "run_times": {"this_property": ["r²SCAN+rVV10 single point with electric field gradients, 2 runs (18 atoms, spin-polarised): 2.5 min (280 k-points) and 3.2 min (540 k-points) on 16 vCPUs (Intel Xeon).", "r²SCAN+rVV10 single point (18 atoms, 240 k-points, spin-polarised): 2.1 min on 16 vCPUs (Intel Xeon).", "Together these used 2.1 vCPU-hours."]}}